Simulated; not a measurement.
{"formula": "Cs3LiTi7O16", "space_group": "P1", "property": "point defect", "of": {"defect": "interstitial Cs"}, "method": {"name": "r²SCAN supercell at one k-point, searched from several starting structures in PBEsol, corrected for its size, and set against HSE06's band edges", "program": "VASP 6.6.1, with our DFT code for the band edges and the permittivity, and pydefect 0.10.1 for the correction"}, "notes": ["Charges from +1 to −1 were calculated, in a supercell of 81 atoms whose images lie 10.3 Å apart. There, at one mean-value k-point, away from Γ, VASP relaxed six defect structures with PBEsol, and then, with r²SCAN, the best at each charge that the defect held. A relaxation stops, often at its first step in the second functional, once it is predicted to gain under 4 meV more in the first or 8 meV in the second, and that gain is counted. One that runs out of steps may have up to 50 meV left. The size correction (after Kumagai and Oba) uses a static permittivity of 9 to 55 by axis.", "Only its likeliest places were calculated, so a lower one may have been missed. Only the nearest neighbours are listed, so longer bonds may be left out. In such a compound of Ti, HSE06's gap may be too wide as well as too narrow, and the levels' depths err with it. The edges' error also passes into the formation energies of charged states, and of those with a shallow or localised carrier.", "The remaining notes are on the crystal's structure and ground state.", "In a wide-gap oxide of Ti, V, Nb, Ta, Mo or W, the gap in r²SCAN is typically 0 to 15% below the measured edge of absorption, by our tests."], "caution": "The crystal's structure or ground state is in some doubt; see the notes after the results.", "structure": {"cell": {"a": 7.06, "b": 7.089, "c": 8.819, "alpha": 103.73, "beta": 89.93, "gamma": 114.7}, "sites": [["Cs", "1a", 0, 0, 0], ["Cs", "1a", 0.311, 0.6888, 1.0077], ["Cs", "1a", 0.6946, 0.318, 1.0157], ["Li", "1a", 0.0445, 0.6405, 0.3747], ["Ti", "1a", -0.0431, 0.3567, 0.6179], ["Ti", "1a", 0.2035, 0.0981, 0.6194], ["Ti", "1a", 0.285, 0.3971, 0.3735], ["Ti", "1a", 0.449, 0.8498, 0.6183], ["Ti", "1a", 0.5464, 0.145, 0.3906], ["Ti", "1a", 0.7107, 0.6037, 0.6191], ["Ti", "1a", 0.803, 0.8811, 0.3741], ["O", "1a", 0.0545, 0.1639, 0.4429], ["O", "1a", 0.1521, 0.4391, 0.2325], ["O", "1a", 0.0967, 0.272, 0.752], ["O", "1a", 0.2063, 0.5736, 0.5653], ["O", "1a", 0.3134, 0.9241, 0.4522], ["O", "1a", 0.3347, 1.0096, 0.7559], ["O", "1a", 0.3989, 0.2137, 0.2563], ["O", "1a", 0.4502, 0.3349, 0.5756], ["O", "1a", 0.5532, 0.6628, 0.4389], ["O", "1a", 0.6023, 0.7772, 0.7509], ["O", "1a", 0.6567, 0.9834, 0.2566], ["O", "1a", 0.6967, 0.0887, 0.5751], ["O", "1a", 0.7976, 0.4111, 0.4523], ["O", "1a", 0.8911, 0.7357, 0.233], ["O", "1a", 0.8667, 0.5418, 0.7556], ["O", "1a", 0.9388, 0.8413, 0.565]], "relaxed_in": "r²SCAN", "starting_structure": "a guess, made by putting other elements into another crystal's structure, and relaxing or resizing it with learned potentials"}, "values": {"host_band_gap_eV": 4.56, "stable_charges": [1, 0], "further_charges_may_be_stable": true, "transition_levels": [{"charges": "+1/0", "above_valence_band_eV": 3.82, "below_conduction_band_eV": 0.74, "kind": "electron localised at the defect"}], "formation_energy_with_fermi_level_at_valence_band_top_eV": {"+1": -2.11, "0": 1.71}, "formation_energy_with_fermi_level_in_mid_gap_eV": 0.17, "growth_for_these_energies": {"favours_the_defect": "most", "chemical_potentials_from_elements_at_0_K_eV": {"Cs": -0.51}, "in_equilibrium_with": ["solid TiO from the Materials Project", "solid Cs₂Ti₂O₅ (structure by analogy)", "solid LiTiO₂ from the Materials Project"]}, "opposite_growth": {"chemical_potentials_from_elements_at_0_K_eV": {"Cs": -2.83}, "in_equilibrium_with": ["O₂ gas at 1000 K and 1 bar", "solid TiO₂ from the Materials Project", "solid Li₂TiO₃ from the Materials Project"], "adds_to_formation_energy_eV": 2.32}, "unpaired_electrons": {"+1": 0, "0": 1}, "capture_of_a_carrier": {"charge_before": 0, "captures": "hole", "zero_phonon_line_eV": 3.82, "relaxation_energy_eV": 0.95, "mean_phonon_energy_meV": 74, "huang_rhys_factor": 12.8, "classical_barrier_to_nonradiative_capture_eV": 2.16, "emission_peak_if_radiative_eV": 2.87, "emission_width_at_300_K_eV": 0.66}}, "ground_state": {"method": "r²SCAN", "program": "our DFT code", "energy_above_hull_meV_per_atom": 0, "magnetic_order": "none"}, "notes_on_the_results": {"notes": ["Aligned by the mean electrostatic potential, HSE06's valence-band top lies 0.68 eV below r²SCAN's, and its conduction-band bottom 0.56 eV above r²SCAN's, whose gap is 3.32 eV with the supercell's settings. Unless it is said below, a deep level stays put while those edges move, so its depth changes by that edge's shift.", "At the level (+1/0) the electron is localised on a single Ti (one with 6 O neighbours). Its energy is taken from the orbital that it fills, in the distorted cell with that orbital empty, since r²SCAN would spread it out, and moves with the conduction-band bottom from r²SCAN to HSE06. It isn't known whether the defect can turn negative, since no starting structure put a second electron into the first one's distortion.", "At a charge of +1, it has 6 O at 2.85 to 3.34 Å, 2 Cs at 3.14 to 3.22 Å and 2 Ti at 3.42 Å, and 2 Cs atoms have moved 0.8 to 1.0 Å away from it. At a charge of 0 the defect has the localised electron. 76% of its orbital is on one Ti, with 6% on another Ti nearby. The first Ti's 6 bonds to O, of 1.90 to 2.09 Å, lengthen by between 0.00 and 0.15 Å.", "From its element at 0 K, whatever else that would form, it costs 0.51 eV less.", "At a charge of 0 the defect can capture a hole from the valence-band top, which frees 3.82 eV. The atoms then move, by 1.7 amu^½ Å in mass-weighted distance, and give 0.95 eV to phonons, so the emission peaks at 2.87 eV. Of that relaxation, 0.36 eV is the correction for the cell's size, mostly for the ions' polarisation beyond it. The motion and its forces are only those within the cell. By the forces that set off that motion, the phonons' mean energy is 74 meV, and so the Huang–Rhys factor is 13. That makes the band 0.63 eV wide at half its height in the cold, and 0.66 eV at 300 K. The two states' parabolas cross 2.2 eV up, which is the classical barrier to capture without light. Any error in HSE06's gap passes into these energies. Stiff modes rule the phonons' mean energy, so the Huang–Rhys factor is a lower bound. The hole is taken from its band's edge, though by this method it first traps itself in this crystal, by 0.66 eV, which would lower the zero-phonon line by as much. In our tests in GaN, this method's emission peaks were 0.15 to 0.9 eV too low.", "By this method an electron also traps itself in the perfect crystal, by 0.56 eV, so no more than the rest of its depth binds it to the defect.", "O₂ is taken as no richer than at 1000 K and 1 bar, and all else is at 0 K. With the Fermi level less than 2.11 eV above the valence-band top its energy is below zero, so it would form until it had pushed the Fermi level back.", "The remaining notes are on the crystal's structure and ground state.", "The crystal's relaxation moved far from the starting structure."], "on_the_method": {"known_error": "This sort of defect wasn't checked systematically, but donors' levels deeper than 0.1 eV were 0.4 eV from measured ones on average, and anion vacancies' 0.6 eV; formation energies were 0.5 eV off for Schottky and Frenkel pairs, nearly all in halides, and a like calculation of neutral oxygen vacancies was 0.8 eV off."}}, "run_times": {"this_property": ["Our DFT code, r²SCAN single point (27 atoms, 24 k-points): 28 s on 4 vCPUs (Intel Xeon).", "Our DFT code, HSE06 single point with band energies (27 atoms, 18 k-points, bands at 4 k-points): 3.1 min on 16 vCPUs (Intel Xeon).", "Our DFT code, r²SCAN single point with band energies (27 atoms, 48 k-points, bands at 4 k-points): 10 s on 16 vCPUs (AMD EPYC).", "Our DFT code, r²SCAN DFPT Γ-point phonons, permittivity and Born charges with their ground state (27 atoms, 24 k-points, further k-points of its own for the field's response): 76 s on 16 vCPUs (AMD EPYC).", "pydefect, finite-size charge corrections, 10 runs: 3 to 7 s each on 4 vCPUs (AMD EPYC), summing to 42 s.", "Its runs, timed or not, include those on the perfect crystal, and any on an element, but not those behind its hull of competing phases."]}}